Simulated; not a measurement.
{"formula": "Cs2AgCdF6", "space_group": "I4/mmm", "property": "orbital make-up of the electronic states", "method": {"name": "r²SCAN, with Löwdin's projections of the states", "program": "our DFT code", "known_error": "In our tests on 61 crystals, our DFT code and VASP agreed within 0.05 eV on a centre and 1 point on a share nine times in ten, but another choice of orbitals often changes a share by 10 to 60% of itself, and typically moves a centre by 0.1 eV, or by 0.3 for an early metal's d and 0.7 for a metal's p."}, "notes": ["Our DFT code projects the states on free atoms' orbitals, made orthogonal by Löwdin's method, and our own script averages over energy, so counts and shares are approximate.", "A shell's centre is the mean energy of the middle 80% of its filled states, over all its element's atoms, and its marks are the means around their 10% and 90% points. Its count includes its share of the bonds, so a formally empty shell has one too.", "What a shell has below the lowest energy that is counted, as in the 2s bands of N, O and F, is left out, so its count can be short.", "In our tests against measurement (in arXiv:1505.05245 and arXiv:2007.11150), r²SCAN put the d states of Zn and Cd 1.6 to 3.2 eV too high.", "Energies are from the valence-band top, and states are counted down to −12 eV, or −17 for Cs 5p and Cd 4d. A shell may have gaps between its marks, so its centre is a mean and needn't be a level. Weight in a distant band can pull a mark far out, and the centre too.", "The shares of the highest filled and the lowest empty state are means over any states that are degenerate with them. Those within 0.3 eV can differ, since a flatter band nearby can outweigh that state.", "The rest of the states lies in shells that aren't named, such as most elements' outer s, or in no orbital, as between the atoms. Most metals' empty p shells aren't projected on, so their neighbours' counts and shares take in part of that weight.", "The empty d shell of Cs isn't projected on, so the other atoms' shares take in part of that weight.", "These states are calculated without spin–orbit coupling, which would split Cs 5p.", "The remaining notes are on the crystal's structure and ground state.", "r²SCAN can choose the wrong magnetic order, or give one to a crystal that really has none."], "caution": "The crystal's structure or ground state is in some doubt; see the notes after the results.", "structure": {"cell": {"a": 6.2, "c": 9.403}, "sites": [["Cs", "4d", 0, 0.5, 0.25], ["Ag", "2a", 0, 0, 0], ["Cd", "2b", 0, 0, 0.5], ["F", "4e", 0, 0, 0.2713], ["F", "8h", 0.2414, 0.2414, 0]], "relaxed_in": "r²SCAN", "starting_structure": "a calculated one from the Alexandria database"}, "values": {"filled_shells": {"Cs 5p": {"electrons_per_atom": 6.0, "centre_eV": -5.97, "lower_mark_eV": -6.5, "upper_mark_eV": -4.7}, "Ag 4d": {"electrons_per_atom": 9.3, "centre_eV": -2.6, "lower_mark_eV": -4.8, "upper_mark_eV": -0.9}, "Cd 4d": {"electrons_per_atom": 9.9, "centre_eV": -6.21, "lower_mark_eV": -6.8, "upper_mark_eV": -3.8}, "F 2p": {"electrons_per_atom": 5.8, "centre_eV": -2.75, "lower_mark_eV": -5.2, "upper_mark_eV": -1.6}}, "shares_within_0.3_eV_of_the_valence_band_top_percent": {"F 2p": 54, "Ag 4d": 38, "Cd 4d": 6, "the rest": 2}, "shares_within_0.3_eV_of_the_conduction_band_bottom_percent": {"Ag 4d": 56, "F 2p": 38, "Cd 4d": 2, "the rest": 4}, "shares_of_the_highest_filled_state_percent": {"F 2p": 55, "Ag 4d": 37, "Cd 4d": 7, "the rest": 2}, "shares_of_the_lowest_empty_state_percent": {"Ag 4d": 62, "F 2p": 35, "the rest": 3}}, "ground_state": {"method": "r²SCAN", "program": "our DFT code", "energy_above_hull_meV_per_atom": 24, "magnetic_order": "antiferromagnetic"}, "notes_on_the_results": {"notes": ["The highest energy at which Cs 5p holds most of the states is −5.65 eV, with no empty range between that and the next filled states.", "The remaining notes are on the crystal's structure and ground state.", "Without a U, the gap in r²SCAN of a compound with moments on an open d shell can be several times too narrow."]}, "run_times": {"this_property": ["Our DFT code, r²SCAN single point with density of states (20 atoms, 100 k-points, 567-point k-mesh for the density of states, spin-polarised): 64 s on 16 vCPUs (Intel Xeon)."]}}